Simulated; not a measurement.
{"formula": "Cu3Mn4O12", "space_group": "Immm", "property": "orbital make-up of the electronic states", "method": {"name": "r²SCAN+U (U = 3 eV on Cu and 1.7 eV on Mn), with Löwdin's projections of the states", "program": "our DFT code", "known_error": "In our tests on eleven compounds of Cr to Ni, VASP's U, which acts on other orbitals than our DFT code's, gave the d states 1 to 9 points more of the valence edge, in one made the lowest empty state another band's, and moved the d states' centre up by up to 0.4 eV and the anion's p down by up to 0.6 in the five where those were compared, while another choice of orbitals often changes a share by 10 to 60% of itself."}, "notes": ["Our DFT code projects the states on free atoms' orbitals, made orthogonal by Löwdin's method, and our own script averages over energy, so counts and shares are approximate.", "A shell's centre is the mean energy of the middle 80% of its filled states, over all its element's atoms, and its marks are the means around their 10% and 90% points. Its count includes its share of the bonds, so a formally empty shell has one too.", "What a shell has below the lowest energy that is counted, as in the 2s bands of N, O and F, is left out, so its count can be short.", "Energies are from the Fermi level, and states are counted down to −12 eV. A shell may have gaps between its marks, so its centre is a mean and needn't be a level. Weight in a distant band can pull a mark far out, and the centre too.", "The U lowers the filled states of the shell that it acts on and raises the empty ones, so these figures depend on its size.", "Densities of states are of both spins, and are converged to about 5%, except beside narrow peaks and in dips. Those at the Fermi level are averaged over about 0.1 eV, so beside a steep edge they take in its tail.", "The rest of the states lies in shells that aren't named, such as most elements' outer s, or in no orbital, as between the atoms. Most metals' empty p shells aren't projected on, so their neighbours' counts and shares take in part of that weight.", "The remaining notes are on the crystal's structure and ground state.", "r²SCAN+U can choose the wrong magnetic order, or give one to a crystal that really has none.", "With a U, an order of the d orbitals can distort a crystal far more than it really does."], "caution": "The crystal's structure or ground state is in some doubt; see the notes after the results.", "values": {"filled_shells": {"Cu 3d": {"electrons_per_atom": 9.1, "centre_eV": -4.35, "lower_mark_eV": -6.5, "upper_mark_eV": -2.2}, "Mn 3d": {"electrons_per_atom": 4.8, "centre_eV": -4.71, "lower_mark_eV": -6.9, "upper_mark_eV": -1.9}, "O 2p": {"electrons_per_atom": 4.9, "centre_eV": -3.74, "lower_mark_eV": -6.7, "upper_mark_eV": -1.1}}, "states_at_the_fermi_level_per_eV_per_atom": 0.087, "mean_states_per_eV_per_atom_in_ranges_from_the_fermi_level": {"−1.5 to 0 eV": 0.52, "−0.3 to 0 eV": 0.12, "0 to 0.3 eV": 0.099, "0 to 1.5 eV": 0.23}, "shares_at_the_fermi_level_percent": {"O 2p": 58, "Cu 3d": 22, "Mn 3d": 14, "the rest": 5}, "states_at_the_fermi_level_per_eV_per_atom_of_its_element": {"Cu 3d": 0.12, "Mn 3d": 0.06, "O 2p": 0.08}}, "structure": {"cell": {"a": 7.034, "b": 7.153, "c": 7.163}, "sites": [["Cu", "2a", 0, 0, 0], ["Cu", "2b", 0, 0.5, 0.5], ["Cu", "2c", 0.5, 0.5, 0], ["Mn", "8k", 0.25, 0.25, 0.25], ["O", "8l", 0, 0.3127, 0.3084], ["O", "8m", 0.1886, 0, 0.3205], ["O", "8n", 0.1839, 0.1829, 0]], "relaxed_in": "r²SCAN+U (U = 3 eV on Cu and 1.7 eV on Mn)", "starting_structure": "a calculated one from the Alexandria database"}, "ground_state": {"method": "r²SCAN+U", "program": "our DFT code", "energy_above_hull_meV_per_atom": 78, "magnetic_order": "ferrimagnetic"}, "notes_on_the_results": {"notes": ["Within 1.5 eV of the Fermi level the density of states, per eV and atom and averaged over about 0.1 eV, is highest (1.10) at −0.95 eV. It stays above half of that from −1.93 to −0.73 eV, which reaches beyond those 1.5 eV. Within 1.5 eV of the Fermi level it is lowest (0.050) at −0.50 eV.", "The remaining notes are on the crystal's structure and ground state.", "The crystal's relaxation began in space group Im-3 with 19 atoms in the primitive cell, and didn't keep that symmetry.", "The electrons with a U may settle in several states, and this is the lowest that a search found in this cell.", "The crystal comes out as a metal with its U, which suits insulators: a U favours moments, and an order of charges or orbitals that would open a gap can be missed."]}, "run_times": {"this_property": ["Our DFT code, r²SCAN+U single point with density of states (19 atoms, 7×7×7 k-mesh, 13×13×13 k-mesh for the density of states, spin-polarised): 3.2 min on 16 vCPUs (AMD EPYC)."]}}